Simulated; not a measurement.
{"formula": "Sc7C2Cl10", "space_group": "C2/m", "property": "band gap", "method": {"name": "HSE06, without phonons or spin–orbit coupling", "program": "dft", "known_error": "In our tests HSE06 gave no result for about one crystal in 500."}, "notes": ["The remaining notes are on the crystal's structure and ground state.", "Without a U, r²SCAN can turn an insulating oxide or halide with moments into a metal.", "r²SCAN can give a metal moments that are too large, or that the real one lacks, and can choose the wrong order."], "caution": "The crystal's structure or ground state is in some doubt; see the notes after the results.", "values": {"band_gap_eV": null}, "structure": {"cell": {"a": 18.794, "b": 3.508, "c": 11.923, "beta": 100.05}, "sites": [["Sc", "2a", 0, 0, 0], ["Sc", "4i", 0.1817, 0, 0.5073], ["Sc", "4i", 0.3006, 0, 0.7212], ["Sc", "4i", 0.3433, 0, 0.2693], ["C", "4i", 0.2604, 0, 0.3753], ["Cl", "4i", 0.0743, 0, 0.6274], ["Cl", "4i", 0.1215, 0, 0.1352], ["Cl", "4i", 0.215, 0, 0.8718], ["Cl", "4i", 0.4035, 0, 0.6138], ["Cl", "4i", 0.4516, 0, 0.1204]], "relaxed_in": "r²SCAN", "starting_structure": "a calculated one from the Materials Project"}, "ground_state": {"method": "r²SCAN", "program": "dft", "energy_above_hull_meV_per_atom": 4, "band_gap_eV": 0.0, "magnetic_order": "antiferromagnetic"}, "notes_on_the_results": {"notes": ["HSE06 gave no result. It could not be settled whether the bands cross in HSE06.", "The remaining notes are on the crystal's structure and ground state.", "In its magnetic order, a distortion shifts atoms by up to 0.08 Å, which is averaged out in the structure that is given."]}, "run_times": {"this_property": ["HSE06 single point with band energies (76 atoms, 4 k-points, bands at 3 k-points, spin-polarised): 5.6 min on 32 vCPUs (AMD EPYC)."]}}